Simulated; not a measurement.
{"material": "amorphous Ge₁₅Si₁₄Sb₉Se₃₇.₈S₂₄.₂", "family": "chalcogenide glasses", "design": {"Ge": 15, "As": 0, "Sb": 9, "Si": 14, "Ga": 0, "chalcogens": {"Se": 61, "S": 39}}, "nominal_atomic_percent": {"Ge": 15, "Si": 14, "Sb": 9, "Se": 37.82, "S": 24.18}, "method": "A learned potential (a NEP fitted to r²SCAN-D3) cooled 16 melts of about 400 atoms from 1400 K at 0.5 K/ps in LAMMPS. The melts were cooled under 0.1 GPa, which was then released. The densities and neighbours are the potential's, at 300 K, over the 16 that stayed amorphous. The mean coordination counts an atom's neighbours, which lie within 1.18 times the sum of the covalent radii. The neighbours are counted in the same way. The rest are means over small cells, which the potential quenched faster. r²SCAN-D3 in the DFT code relaxed the atoms without spin, in a cell whose volume the potential had set, and HSE06 was run on the result. A gap lies between a cell's highest filled and lowest empty levels at Γ. The gap without tail states leaves about four orbitals per hundred atoms out of each band. The formation energy is from the elements' crystals, with no correction. The quench is many orders of magnitude faster than any real melt's, and the glass has no hydrogen or pores, so a deposited film may be denser or lighter. This composition may crystallise or unmix when it is really melted. In tests r²SCAN-D3 lowered the potential's resting cells by 20 to 75 meV/atom, so the potential's structures are approximate.", "check_against_measurements": {"summary": "This method's density was compared with 44 bulk chalcogenide glasses. It was 5% low on average and 12% low at worst, and a change between any two was off by 4.4% (root mean square). Between like glasses of one series it did no better than keeping the volume of an atom constant. The error follows the composition, for a reason that is unchecked. Ge–As–Se glasses with at most 25% Ge and at least 60% Se were 6 to 10% too light and GeS₂ 12%, while selenides with 33 to 40% Ge were within 2%, glasses with Ga within about 3%, and tellurides 0 to 5% too light. The number density is the same quantity over the known mean mass, so it has the same errors. No deposited film was compared, and nor was any gap, formation energy or coordination number.", "properties": {"density": {"bar": "met", "least_change_taken_as_resolved": "13%"}, "number density": {"bar": "met", "least_change_taken_as_resolved": "13%"}}}, "density_g_per_cm3": {"mean": 3.51, "standard_error": 0.011}, "atoms_per_nm3": {"mean": 33.338, "standard_error": 0.104}, "mean_coordination": {"mean": 2.688, "standard_error": 0.004}, "formation_energy_ev_per_atom": {"mean": -0.336, "standard_error": 0.005}, "r2scan_gap_ev": {"mean": 1.48, "standard_error": 0.118}, "r2scan_gap_without_tail_states_ev": {"mean": 2.09, "standard_error": 0.066}, "hse06_gap_ev": {"mean": 1.915, "standard_error": 0.137}, "hse06_gap_without_tail_states_ev": {"mean": 2.601, "standard_error": 0.079}, "each_glass_density_g_per_cm3": [3.467, 3.534, 3.544, 3.511, 3.445, 3.417, 3.547, 3.547, 3.457, 3.506, 3.542, 3.526, 3.525, 3.503, 3.504, 3.584], "neighbours": {"Ge": {"Ge": {"number": 0.227, "distance_angstrom": 2.557}, "Sb": {"number": 0.082, "distance_angstrom": 2.76}, "Si": {"number": 0.002, "distance_angstrom": 2.644}, "S": {"number": 0.898, "distance_angstrom": 2.305}, "Se": {"number": 2.414, "distance_angstrom": 2.444}}, "Sb": {"Ge": {"number": 0.137, "distance_angstrom": 2.76}, "Sb": {"number": 0.111, "distance_angstrom": 2.968}, "Si": {"number": 0.005, "distance_angstrom": 2.919}, "S": {"number": 0.759, "distance_angstrom": 2.515}, "Se": {"number": 2.04, "distance_angstrom": 2.657}}, "Si": {"Ge": {"number": 0.002, "distance_angstrom": 2.644}, "Sb": {"number": 0.003, "distance_angstrom": 2.919}, "Si": {"number": 0.002, "distance_angstrom": 2.543}, "S": {"number": 2.1, "distance_angstrom": 2.138}, "Se": {"number": 1.9, "distance_angstrom": 2.291}}, "S": {"Ge": {"number": 0.557, "distance_angstrom": 2.305}, "Sb": {"number": 0.282, "distance_angstrom": 2.515}, "Si": {"number": 1.216, "distance_angstrom": 2.138}}, "Se": {"Ge": {"number": 0.957, "distance_angstrom": 2.444}, "Sb": {"number": 0.485, "distance_angstrom": 2.657}, "Si": {"number": 0.703, "distance_angstrom": 2.291}, "Se": {"number": 0.001, "distance_angstrom": 2.395}}}, "small_cells": {"asked": 6, "relaxed": 6, "with_hse06": 6, "whose_relaxation_ended_early": 0, "with_crystalline_order": 0}, "run_times": ["a learned potential's quench at 0.5 K/ps in LAMMPS, 4 melts to a run, 4 runs (399 to 401 atoms): 5,338 to 6,087 s each on 4 vCPUs (AMD EPYC).", "a learned potential's quench of 6 small cells in LAMMPS (80 atoms): 190 s on 4 vCPUs (AMD EPYC).", "r²SCAN-D3 relaxation, 6 runs (78 to 83 atoms): 160 to 401 s each on 16 vCPUs (AMD EPYC, Intel Xeon).", "r²SCAN-D3 single point, 6 runs (78 to 83 atoms): 10 to 13 s each on 16 vCPUs (Intel Xeon).", "HSE06 single point, 6 runs (78 to 83 atoms): 28 to 39 s each on 16 vCPUs (Intel Xeon)."]}